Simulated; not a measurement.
{"formula": "Cs2NaAl3F12", "space_group": "R-3m", "property": "surface energy and band edges", "of": {"face": "(1 0 -1 1)", "terminations": ["3 F, with NaAl2 at 0.47 Å beneath it as cut", "2 F, with CsF at 0.47 Å beneath it as cut"]}, "method": {"name": "r²SCAN on a slab", "program": "dft"}, "notes": ["The cut breaks 17.8 Cs–F (3.03 to 3.55 Å), 4.4 Al–F (1.83 Å) and 2.2 Na–F (2.28 Å) bonds per nm², for the two new faces together.", "The slab's two sides differ, so its energy and stress are their means, and any pair of numbers is in the order of the terminations.", "The slab is bare and stoichiometric. A learned potential (PET-OMat) chose its cut.", "The remaining notes are on the crystal's structure and ground state.", "The gap of a halide in r²SCAN is typically 25 to 35% too narrow, by our tests."], "caution": "Some of these results are doubtful; see the notes after them.", "values": {"mean_surface_energy_J_per_m2": null, "ionisation_energy_eV": null, "electron_affinity_eV": null}, "structure": {"cell": {"a": 7.026, "c": 18.229}, "sites": [["Cs", "6c", 0, 0, 0.3785], ["Na", "3a", 0, 0, 0], ["Al", "9d", 0.5, 0, 0.5], ["F", "18h", 0.1251, 0.8749, 0.173], ["F", "18h", 0.1545, 0.8455, 0.9295]], "relaxed_in": "r²SCAN", "starting_structure": "a measured one from the Crystallography Open Database", "slab": {"atoms": 54, "thickness_A": 17.3, "surface_cell": {"a": 7.03, "b": 7.31, "gamma": 118.7}}}, "ground_state": {"method": "r²SCAN", "program": "dft", "energy_above_hull_meV_per_atom": 0, "magnetic_order": "none"}, "notes_on_the_results": {"notes": ["As cut, the slab has an electric field inside, from a polar cut or from charge that passes between its sides, and it wasn't relaxed. Another termination of this face needn't have one. Such a field tilts a slab's levels, and makes its energy depend on its thickness. So its figures are unreliable, and none is given as a value."], "on_the_method": {"known_error": "None applies, since it gives no value."}}, "run_times": {"this_property": ["The learned potential PET-OMat, first guess at the structure, which DFT may not use (18 atoms): 9 s on 4 vCPUs (AMD EPYC).", "The learned potential PET-OMat, screening and relaxations of candidate slabs, 4 runs (at most 128 atoms): from 3.3 min (1 face) to 12 min (12 faces) on 16 vCPUs (AMD EPYC), summing to 25 min.", "r²SCAN relaxation in a fixed cell, 8 runs (cell with vacuum): from 45 s (54 atoms, 9 k-points, 12 steps) to 82 s (90 atoms, 6 k-points, 9 steps) on 16 vCPUs (AMD EPYC), summing to 7.5 min.", "r²SCAN single point, 18 runs: from 14 s (54 atoms, 4 k-points, cell with vacuum) to 5.4 min (108 atoms, 40 k-points, cell with vacuum) on 16 vCPUs (AMD EPYC), summing to 16 min.", "r²SCAN single point, 7 runs: from 10 s (18 atoms, 42 k-points) to 36 s (72 atoms, 2 k-points, cell with vacuum) on 4 vCPUs (AMD EPYC), summing to 2.4 min.", "r²SCAN single point with band energies, 4 runs (cell with vacuum): from 54 s (72 atoms, 9 k-points, bands at 16 k-points) to 87 s (90 atoms, 6 k-points, bands at 14 k-points) on 16 vCPUs (AMD EPYC), summing to 5.0 min.", "r²SCAN single point with band energies, 2 runs (18 atoms, bands at 1 k-point): 6 s (25 k-points) and 7 s (3×3×3 k-mesh) on 4 vCPUs (AMD EPYC).", "HSE06 single point with band energies (18 atoms, 25 k-points, bands at 2 k-points): 14 s on 16 vCPUs (AMD EPYC).", "HSE06 single point, 3 runs (cell with vacuum): from 37 s (72 atoms, 2 k-points) to 53 s (54 atoms, 4 k-points) on 16 vCPUs (AMD EPYC), summing to 2.2 min.", "Together these used 15 vCPU-hours.", "These runs were for 6 cuts of its faces together."]}}